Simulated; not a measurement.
{"formula": "Mg2Pd2Si3", "space_group": "C2/m", "property": "relaxed structure and formation energy", "method": {"name": "r²SCAN", "program": "dft", "known_error": "On alloys and other crystals with few anions or none in our tests, it missed measured formation enthalpies by 0.05 eV per atom and volumes by 1.5% on average. Its competing phases and elements may have used any of our builds. Put on one zero, their energies agreed within 0.13 meV per atom in nine of ten, but about one magnetic run in fifty ended in another state."}, "notes": ["A learned potential took the relaxation's first steps, and DFT finished it. No distortion of lower symmetry was looked for, except any that an order of spins or orbitals brings, so the crystal may be unstable against one.", "The hull is built from a list of measured and predicted phases of these elements, in the same method. Most of those were relaxed by a learned potential and then loosely by DFT, which in a few left the potential's cell as it was.", "In our tests the cohesive energies of 22 transition metals missed by 0.4 eV per atom on average, and a compound carries its elements' errors in proportion.", "The states at the Fermi level are averaged over about 0.1 eV.", "A label such as Si1 counts that element's sites, in the structure's order.", "The formation energy is relative to hcp Mg, fcc Pd (ferromagnetic in r²SCAN, unlike the real metal; the moments lower that metal by about 10 meV per Pd atom) and diamond Si.", "Our list of phases has no other structure of this formula, so none was compared."], "structure": {"cell": {"a": 9.49, "b": 4.05, "c": 6.391, "beta": 115.25}, "sites": [["Mg", "4i", 0.3402, 0, 0.2042], ["Pd", "4i", 0.3669, 0, 0.7752], ["Si", "2a", 0, 0, 0], ["Si", "4i", 0.1083, 0, 0.4492]], "relaxed_in": "r²SCAN", "before_relaxation": {"source": "a calculated one from the Alexandria database", "space_group": "C2/m", "cell": {"a": 9.611, "b": 4.079, "c": 6.411, "beta": 115.32}, "sites": [["Mg", "4i", 0.341, 0, 0.2065], ["Pd", "4i", 0.366, 0, 0.776], ["Si", "2a", 0, 0, 0], ["Si", "4i", 0.1079, 0, 0.4507]]}}, "values": {"formation_energy_eV_per_atom": -0.378, "energy_above_hull_meV_per_atom": 108, "cohesive_energy_eV_per_atom": 4.04, "band_gap_eV": 0.0, "states_at_fermi_level_per_eV_per_atom": 0.28, "unenhanced_sommerfeld_coefficient_mJ_per_K2_per_mol_of_atoms": 0.66, "density_g_per_cm3": 5.17, "volume_Å3_per_atom": 15.87, "magnetic_order": "none", "dimensions_of_bonding": 3, "is_polar": false, "nearest_neighbours_Å": {"Si–Si": 2.41, "Pd–Si": 2.45, "Mg–Pd": 2.73}, "neighbours": {"Mg": "4 Pd (1 at 2.73 and 3 at 2.86 Å), 8 Si at 2.88 to 3.20 Å and 2 Mg at 3.17 Å", "Pd": "5 Si (1 at 2.45, 2 at 2.49 and 2 at 2.55 Å), 4 Mg (1 at 2.73 and 3 at 2.86 Å) and 1 Pd at 2.91 Å", "Si1": "4 Pd at 2.49 Å, 2 Si at 2.60 Å and 6 Mg (2 at 2.92 and 4 at 3.13 Å)", "Si2": "2 Si at 2.41 and 2.60 Å, 3 Pd (1 at 2.45 and 2 at 2.55 Å) and 5 Mg (2 at 2.88, 2 at 3.10 and 1 at 3.20 Å)"}, "lowest_mixture_of_other_formulas": [{"formula": "Mg4Pd4Si3", "space_group": "C2/c", "share_of_atoms": 0.786, "formation_energy_eV_per_atom": -0.617, "structure_is_by_analogy": true}, {"formula": "Si", "share_of_atoms": 0.214}], "energy_above_that_mixture_meV_per_atom": 108}, "notes_on_the_results": {"notes": ["No moments survive from a start with parallel spins."]}, "run_times": {"relaxation_and_ground_state": ["The learned potential PET-MAD, first guess at the structure, which DFT may not use (7 atoms): 14 s on 4 vCPUs (Intel Xeon).", "r²SCAN single point, 4 runs (7 atoms): from 6 s (288 k-points, light settings) to 21 s (800 k-points) on 4 vCPUs (AMD EPYC), summing to 48 s.", "r²SCAN relaxation, 2 runs (7 atoms): 9 s (400 k-points, 5 steps) and 9 s (800 k-points, 4 steps) on 16 vCPUs (AMD EPYC).", "r²SCAN single point with band energies (7 atoms, 450 k-points, bands at 546 k-points): 8 s on 16 vCPUs (AMD EPYC).", "Together these used 11 vCPU-minutes."]}}